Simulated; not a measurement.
{"formula": "Ag3BiO3", "space_group": "I4_1", "property": "point defect", "of": {"defect": "Ag vacancy", "site": ["Ag", "8b", 0.0263, 0.5886, 0.1168]}, "method": {"name": "HSE06 supercell at one k-point, with the atoms held where r²SCAN left them after a search in PBEsol, and corrected for its size", "program": "VASP 6.6.1, with our DFT code for the band gap and the permittivities, and pydefect 0.10.1 for the correction", "known_error": "This sort of defect wasn't checked systematically, but donors' levels deeper than 0.1 eV were 0.3 eV from measured ones on average, and anion vacancies' 0.5 eV; it binds localised holes less deeply than our study in r²SCAN, by up to 2 eV in the widest gaps."}, "notes": ["In such a compound of Bi, HSE06's gap may be too wide as well as too narrow, and the levels' depths err with it.", "The remaining notes are on the crystal's structure and ground state.", "r²SCAN puts Cu's and Ag's filled d levels too high, so such a compound's gap is typically 0.8 to 1.5 eV too narrow, and can close."], "values": {"host_band_gap_eV": 2.62, "stable_charges": [0, -1], "further_charges_may_be_stable": true, "transition_levels": [{"charges": "0/-1", "above_valence_band_eV": 0.12, "below_conduction_band_eV": 2.49}]}, "structure": {"cell": {"a": 14.276, "c": 8.783}, "sites": [["Ag", "8b", 0.0001, 0.2295, 0], ["Ag", "8b", 0.0263, 0.5886, 0.1168], ["Ag", "8b", 0.054, 0.4095, 0.7849], ["Ag", "8b", 0.0595, 0.9169, 0.2253], ["Ag", "8b", 0.1449, 0.1965, 0.7666], ["Ag", "8b", 0.1492, 0.7158, 0.2464], ["Bi", "8b", 0.0986, 0.7783, 0.6299], ["Bi", "8b", 0.0994, 0.2716, 0.3777], ["O", "8b", 0.0376, 0.9075, 0.6637], ["O", "8b", 0.0354, 0.3994, 0.3377], ["O", "8b", 0.0443, 0.2822, 0.6525], ["O", "8b", 0.0429, 0.7945, 0.3617], ["O", "8b", 0.1254, 0.245, 0.1317], ["O", "8b", 0.1277, 0.7558, 0.8762]], "relaxed_in": "r²SCAN", "starting_structure": "a measured one from the Crystallography Open Database"}, "ground_state": {"method": "r²SCAN", "program": "our DFT code", "energy_above_hull_meV_per_atom": 3, "magnetic_order": "none"}, "notes_on_the_results": {"notes": ["Charges from +1 to −1 were calculated, in a supercell of 112 atoms whose images lie 11.0 Å apart. There, at one mean-value k-point, away from Γ, VASP relaxed 16 defect structures with PBEsol, and then, with r²SCAN, the best at each charge that the defect held. A relaxation stops, often at its first step in the second functional, once it is predicted to gain under 4 meV more in the first or 8 meV in the second, and that gain is counted. One that runs out of steps may have up to 50 meV left. The size correction (after Kumagai and Oba) uses a static permittivity of 15.0 to 17.0 by axis. Of three sites it is on the one that is lowest at a charge of −1, by 0.22 and 0.39 eV in PBEsol. Its other charges were started only there, and on another site its levels may differ. Of the six sites that Ag has, only three were calculated.", "VASP then ran HSE06 on two of the defect's structures and on the perfect cell, with the atoms held. Those are the states that were stable in r²SCAN or might become so, and the hybrid hasn't tested any other charge. The valence-band top is the perfect cell's highest level, moved by r²SCAN's step from its k-point to the true top, and the gap of 2.6 eV is HSE06's by our DFT code. These values leave out spin–orbit coupling, which narrows the ground state's gap by 0.08 eV.", "As the Fermi level rises through the gap, the defect's charge goes from 0 to −1. (0/−1) lies 0.12 eV above the valence-band top and 2.49 eV below the conduction-band bottom. No positive state was found to be stable in the gap (but no starting structure put a second hole into the first one's distortion).", "Counting from the valence-band top, the study from r²SCAN's energies, in the same gap, has (0/−1) at 0.25 eV. That study's energy at a charge of 0 isn't plain r²SCAN's, whose self-interaction tends to spread a carrier. The trapped hole's energy is taken from its orbital, as calculated in the same structure without that carrier.", "At a charge of −1, its 2 nearest O (at first 2.14 Å away) move by under 0.05 Å on average. At a charge of 0, with one unpaired electron, its 2 nearest O (at first 2.14 Å away) move about 0.05 Å inwards."]}, "run_times": {"this_property": ["Our DFT code, HSE06 single point with band energies (56 atoms, 2×2×2 k-mesh, bands at 2 k-points): 8.8 min on 32 vCPUs (Intel Xeon).", "Our DFT code, r²SCAN single point with band energies (56 atoms, 24 k-points, bands at 4 k-points): 39 s on 16 vCPUs (Intel Xeon).", "Our DFT code, r²SCAN DFPT Γ-point phonons, permittivity and Born charges with their ground state (56 atoms, 3×3×3 k-mesh, further k-points of its own for the field's response): 21 min on 16 vCPUs (Intel Xeon).", "pydefect, finite-size charge corrections, 19 runs: 2 to 3 s each on 4 vCPUs (AMD EPYC), summing to 44 s.", "Its runs, timed or not, include those on the perfect crystal, and the semilocal search for the defect's structures."]}}